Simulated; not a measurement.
{"formula": "C16H18Cl2N2O10Pd", "space_group": "P-1", "property": "relaxed structure and formation energy", "method": {"name": "r²SCAN+rVV10", "program": "dft", "known_error": "On molecular and organic crystals with hydrogen in our tests, none with a Hubbard U, it put 14 formation energies 0.1 eV per atom below their measured enthalpies, and made volumes 5% too small, on average. Its competing phases and elements may have used any of our builds. Put on one zero, their energies agreed within 0.13 meV per atom in nine of ten, but about one magnetic run in fifty ended in another state."}, "notes": ["The hull is built from a list of measured and predicted phases of these elements, in the same method. Most of those were relaxed by a learned potential and then loosely by DFT, which in a few left the potential's cell as it was.", "In our tests the cohesive energies of 22 transition metals missed by 0.4 eV per atom on average, and a compound carries its elements' errors in proportion.", "The formation energy leaves out zero-point energy, which matters with so much hydrogen.", "The cohesive energy is relative to free atoms, and not to free molecules.", "An organic compound can lie far above the hull and still keep, since its bonds change only over high barriers.", "The groups are judged by their atoms' distances, and leave out bonds to metals.", "A label such as H1 counts that element's sites, in the structure's order.", "The formation energy is relative to N₂ molecules, H₂ molecules, fcc Pd (ferromagnetic in r²SCAN+rVV10, unlike the real metal; the moments lower that metal by about 10 meV per Pd atom), graphite, O₂ molecules and Cl₂ molecules.", "Our list of phases has no other structure of this formula, so none was compared.", "In a crystal of molecules, the gap in r²SCAN+rVV10 was typically 35 to 45% narrower than by G₀W₀ in our tests."], "structure": {"cell": {"a": 4.892, "b": 7.688, "c": 13.87, "alpha": 97.47, "beta": 99.86, "gamma": 99.15}, "sites": [["N", "2i", 0.0053, 0.1387, 0.8868], ["H", "2i", -0.0146, 0.0648, 0.4183], ["H", "2i", 0.0478, 0.3846, 0.664], ["H", "2i", 0.0899, 0.646, 0.561], ["H", "2i", -0.0014, 0.2916, 0.3214], ["H", "2i", 0.1403, 0.3933, 0.1091], ["H", "2i", 0.2622, 0.4197, 0.42], ["H", "2i", 0.3799, 0.0079, 0.1916], ["H", "2i", 0.394, 0.292, 0.9547], ["H", "2i", 0.4126, 0.1762, 0.5105], ["Pd", "1a", 0, 0, 0], ["C", "2i", 0.0333, 0.316, 0.7268], ["C", "2i", 0.0751, 0.3147, 0.4014], ["C", "2i", 0.1971, 0.8157, 0.2743], ["C", "2i", 0.2046, 0.9027, 0.1927], ["C", "2i", 0.2286, 0.2661, 0.8891], ["C", "2i", 0.2488, 0.3581, 0.8101], ["C", "2i", 0.4413, 0.8658, 0.3587], ["C", "2i", 0.5009, 0.4959, 0.8113], ["O", "2i", 0.1564, 0.1569, 0.4327], ["O", "2i", 0.3039, 0.486, 0.1065], ["O", "2i", 0.3412, 0.0385, 0.649], ["O", "2i", 0.4018, 0.7955, 0.4374], ["O", "2i", 0.4759, 0.4222, 0.2566], ["Cl", "2i", 0.2228, 0.8014, 0.9162]], "relaxed_in": "r²SCAN+rVV10", "before_relaxation": {"source": "a measured one from the Crystallography Open Database", "space_group": "P-1", "cell": {"a": 4.901, "b": 7.942, "c": 14.285, "alpha": 97.81, "beta": 99.87, "gamma": 100.03}, "sites": [["N", "2i", 0.0052, 0.1296, 0.889], ["H", "2i", 0.0054, 0.099, 0.4238], ["H", "2i", 0.0277, 0.364, 0.6819], ["H", "2i", 0.0299, 0.6389, 0.5888], ["H", "2i", 0.1401, 0.2835, 0.3368], ["H", "2i", 0.1784, 0.4145, 0.1063], ["H", "2i", 0.305, 0.4069, 0.4339], ["H", "2i", 0.3615, 0.0031, 0.1905], ["H", "2i", 0.3725, 0.2886, 0.9449], ["H", "2i", 0.4259, 0.1873, 0.5408], ["Pd", "1a", 0, 0, 0], ["C", "2i", 0.0222, 0.304, 0.7342], ["C", "2i", 0.1397, 0.3171, 0.4046], ["C", "2i", 0.2038, 0.8292, 0.2677], ["C", "2i", 0.2072, 0.9135, 0.1893], ["C", "2i", 0.2247, 0.2583, 0.8904], ["C", "2i", 0.24, 0.347, 0.8147], ["C", "2i", 0.4501, 0.8789, 0.3507], ["C", "2i", 0.4888, 0.4878, 0.8162], ["O", "2i", 0.1454, 0.1765, 0.4495], ["O", "2i", 0.315, 0.4908, 0.1039], ["O", "2i", 0.3446, 0.0138, 0.6521], ["O", "2i", 0.4202, 0.7962, 0.421], ["O", "2i", 0.4937, 0.4334, 0.2486], ["Cl", "2i", 0.2097, 0.8019, 0.9206]]}}, "values": {"formation_energy_eV_per_atom": -0.521, "energy_above_hull_meV_per_atom": 190, "cohesive_energy_eV_per_atom": 4.82, "band_gap_eV": 2.55, "gap_is_direct": true, "least_direct_gap_eV": 2.55, "density_g_per_cm3": 1.91, "volume_Å3_per_atom": 10.22, "magnetic_order": "none", "covalent_groups_of_non_metals_per_formula_unit": {"C7H5NO4": 2, "CH4O": 2}, "dimensions_of_bonding": 0, "is_polar": false, "nearest_neighbours_Å": {"H–O": 0.98, "H–C": 1.08, "C–O": 1.21, "N–C": 1.34, "C–C": 1.39, "N–Pd": 2.01, "H–Cl": 2.08}, "neighbours": {"N": "2 C at 1.34 Å (120° apart) and 1 Pd at 2.01 Å", "H1": "1 O at 0.98 Å, facing 1 O at 1.72 Å (O–H···O 154°)", "H2, H3, H4, H6, H7 and H8": "1 C at 1.08 to 1.09 Å", "H5": "1 O at 0.99 Å, facing 1 Cl at 2.08 Å (O–H···Cl 168°)", "H9": "1 O at 1.03 Å, facing 1 O at 1.48 Å (O–H···O 173°)", "Pd": "2 N at 2.01 Å (180° apart) and 2 Cl at 2.32 Å [PdN₂Cl₂ square]", "C1": "1 H at 1.08 Å and 2 C at 1.39 Å (C–C–C 119°)", "C2": "3 H at 1.09 Å and 1 O at 1.43 Å", "C3 and C6": "3 C at 1.39 to 1.49 Å", "C4 and C5": "1 H at 1.08 Å, 1 N at 1.34 Å and 1 C at 1.39 Å (N–C–C 121°)", "C7 and C8": "2 O at 1.21 to 1.33 Å (125° apart) and 1 C at 1.49 Å", "O1, O2 and O4": "1 H at 0.98 to 1.03 Å and 1 C at 1.31 to 1.43 Å", "O3 and O5": "1 C at 1.21 to 1.22 Å", "Cl": "1 H at 2.08 Å (bonded to another atom) and 1 Pd at 2.32 Å"}, "lowest_mixture_of_other_formulas": [{"formula": "H2O", "space_group": "R-3", "share_of_atoms": 0.306, "formation_energy_eV_per_atom": -1.067, "structure_is_from": "the Materials Project"}, {"formula": "C", "share_of_atoms": 0.276}, {"formula": "NH4Cl", "space_group": "P-43m", "share_of_atoms": 0.245, "formation_energy_eV_per_atom": -0.706, "structure_is_from": "the Materials Project"}, {"formula": "CO2", "space_group": "Pa-3", "share_of_atoms": 0.153, "formation_energy_eV_per_atom": -1.384, "structure_is_from": "the Materials Project"}, {"formula": "Pd", "share_of_atoms": 0.02}], "energy_above_that_mixture_meV_per_atom": 190}, "measured": ["Measured at 215 K: a = 4.901 Å, b = 7.942 Å, c = 14.285 Å, α = 97.81°, β = 99.87° and γ = 100.03° (Inorganic Chemistry, 2002; COD 4318558). The relaxed volume is 5.8% smaller. In the measured cell, the relaxed fractional coordinates put the farthest atom 0.71 Å from its measured place."], "notes_on_the_results": {"notes": ["DFT reaches this structure both by itself and after a learned potential has taken the relaxation's first steps. No distortion of lower symmetry was looked for, except any that an order of spins or orbitals brings, so the crystal may be unstable against one.", "Its volume ends 6% smaller than in the measured structure from which it began. The calculation leaves out thermal and zero-point expansion.", "The strongest bonds, judged by their lengths, form separate PdC₁₄O₈N₂H₁₀Cl₂ and CH₄O groups, and the shortest contact between those is H–O at 1.48 Å. Between atoms other than H it is O–O at 2.51 Å.", "No moments survive from a start with parallel spins.", "The band gap is direct, at Γ. The valence bands are as high at the zone-boundary point k = (0, 0, 0.5), to within 0.01 eV. Here k is in the reciprocal axes of the conventional cell."]}, "run_times": {"relaxation_and_ground_state": ["The learned potential PET-MAD, first guess at the structure, which DFT may not use (49 atoms): 44 s on 4 vCPUs (AMD EPYC).", "r²SCAN+rVV10 single point, 2 runs (49 atoms, spin-polarised): 12 s (20 k-points) and 15 s (24 k-points) on 16 vCPUs.", "r²SCAN+rVV10 relaxation, 5 runs (49 atoms): from 9 s (24 k-points, 2 steps) to 44 s (20 k-points, 16 steps) on 16 vCPUs, summing to 2.0 min.", "r²SCAN+rVV10 single point with band energies, 2 runs (49 atoms, 24 k-points): 13 s (bands at 29 k-points) and 18 s (bands at 124 k-points) on 16 vCPUs (AMD EPYC).", "Together these used 50 vCPU-minutes."]}}